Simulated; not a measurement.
{"formula": "Ag4AuSn", "space_group": "Amm2", "property": "Mössbauer parameters", "of": {"nucleus": "119Sn"}, "method": {"name": "r²SCAN", "program": "dft", "known_error": "In our tests its isomer shifts missed 27 measured ones by 0.12 mm/s on average, and its splittings were typically a quarter off, and too large for tin(II)."}, "notes": ["The parameters are for atoms at rest. Velocities are for the γ ray of 23.87 keV. The splitting has the sign of eQVzz, for the excited level's tabulated quadrupole moment Q of −132 mb (Stone, IAEA, INDC(NDS)-0833, 2021).", "The isomer shift is against CaSnO₃ or SnO₂, from the density at the nucleus by a straight line that is fitted to the measured shifts of 27 sites. How well it ranks similar crystals hasn't been tested.", "Spin–orbit coupling is left out, which can move the gradients at and beside Au and Sn. In our tests it moved some heavy elements' by next to nothing, and Bi's in Bi₂Se₃ by over half."], "structure": {"cell": {"a": 4.753, "b": 3.078, "c": 15.166}, "sites": [["Ag", "2a", 0, 0, 0], ["Ag", "2a", 0, 0, 0.3266], ["Ag", "2b", 0.5, 0, 0.1153], ["Ag", "2b", 0.5, 0, 0.7746], ["Au", "2a", 0, 0, 0.665], ["Sn", "2b", 0.5, 0, 0.4439]], "relaxed_in": "r²SCAN", "starting_structure": "a calculated one from the Alexandria database"}, "values": {"sites": {"Sn": {"isomer_shift_mm_per_s": 2.24, "quadrupole_splitting_mm_per_s": -0.44, "Vzz_1e21_V_per_m2": 5.21, "asymmetry": 0.4, "Vzz_axis": "along b (towards a neighbouring Sn)"}}}, "ground_state": {"method": "r²SCAN", "program": "dft", "energy_above_hull_meV_per_atom": 66, "magnetic_order": "none"}, "notes_on_the_results": {"notes": ["At Sn, a coarser mesh of k-points changes the quadrupole splitting by 0.03 mm/s.", "By Löwdin's projections, Sn's valence shell holds 1.63 s and 3.11 p electrons, of which the p orbital along the axis of Vzz holds 0.88 electrons, and the two across it 1.11 each on average. These counts move charge from anions to cations, so they compare only between sites with like neighbours, and to about 0.03 electron. In our tests such counts followed large changes of a gradient, but not always those of about 10%. In a few test crystals an s electron was worth about +3.6 mm/s of shift, and a p electron −0.4."]}, "run_times": {"this_property": ["r²SCAN single point with electric field gradients (6 atoms, 3,520 k-points): 29 s on 16 vCPUs (AMD EPYC).", "r²SCAN single point with electric field gradients (6 atoms, 1,620 k-points): 59 s on 4 vCPUs (AMD EPYC).", "r²SCAN single point (6 atoms, 972 k-points): 46 s on 4 vCPUs (AMD EPYC).", "Together these used 15 vCPU-minutes."]}}